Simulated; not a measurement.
{"formula": "Y2CuAg", "space_group": "P4/mmm", "property": "orbital make-up of the electronic states", "method": {"name": "r²SCAN, with Löwdin's projections of the states", "program": "our DFT code", "known_error": "In our tests on 61 crystals, our DFT code and VASP agreed within 0.05 eV on a centre and 1 point on a share nine times in ten, but another choice of orbitals often changes a share by 10 to 60% of itself, and typically moves a centre by 0.1 eV, or by 0.3 for an early metal's d and 0.7 for a metal's p."}, "notes": ["Our DFT code projects the states on free atoms' orbitals, made orthogonal by Löwdin's method, and our own script averages over energy, so counts and shares are approximate.", "A shell's centre is the mean energy of the middle 80% of its filled states, over all its element's atoms, and its marks are the means around their 10% and 90% points. Its count includes its share of the bonds, so a formally empty shell has one too.", "Energies are from the Fermi level, and states are counted down to −12 eV, or −17 for Y 4d. A shell may have gaps between its marks, so its centre is a mean and needn't be a level. Weight in a distant band can pull a mark far out, and the centre too.", "Densities of states are of both spins, and are converged to about 5%, except beside narrow peaks and in dips. Those at the Fermi level are averaged over about 0.1 eV, so beside a steep edge they take in its tail.", "The rest of the states lies in shells that aren't named, such as most elements' outer s, or in no orbital, as between the atoms. Most metals' empty p shells aren't projected on, so their neighbours' counts and shares take in part of that weight.", "The d shell of Y is wide enough to take in part of the neighbours' states, so its weight in the filled states and at the Fermi level can be too high."], "structure": {"cell": {"a": 3.531, "c": 7.147}, "sites": [["Y", "2g", 0, 0, 0.2363], ["Cu", "1c", 0.5, 0.5, 0], ["Ag", "1d", 0.5, 0.5, 0.5]], "relaxed_in": "r²SCAN", "starting_structure": "a calculated one from the Alexandria database"}, "values": {"filled_shells": {"Y 4d": {"electrons_per_atom": 2.2, "centre_eV": -1.87, "lower_mark_eV": -4.6, "upper_mark_eV": -0.3}, "Cu 3d": {"electrons_per_atom": 9.7, "centre_eV": -3.09, "lower_mark_eV": -3.4, "upper_mark_eV": -2.6}, "Ag 4d": {"electrons_per_atom": 9.7, "centre_eV": -5.28, "lower_mark_eV": -5.6, "upper_mark_eV": -4.7}}, "states_at_the_fermi_level_per_eV_per_atom": 0.55, "mean_states_per_eV_per_atom_in_ranges_from_the_fermi_level": {"−1.5 to 0 eV": 0.59, "−0.3 to 0 eV": 0.6, "0 to 0.3 eV": 0.55, "0 to 1.5 eV": 0.75}, "shares_at_the_fermi_level_percent": {"Y 4d": 67, "Cu 3d": 5, "Ag 4d": 2, "the rest": 26}, "states_at_the_fermi_level_per_eV_per_atom_of_its_element": {"Y 4d": 0.74, "Cu 3d": 0.1, "Ag 4d": 0.047}}, "ground_state": {"method": "r²SCAN", "program": "our DFT code", "energy_above_hull_meV_per_atom": 12, "magnetic_order": "none"}, "notes_on_the_results": {"notes": ["Within 1.5 eV of the Fermi level the density of states, per eV and atom and averaged over about 0.1 eV, is highest (1.56) at +0.70 eV. It stays above half of that from +0.38 to +0.93 eV. Within 1.5 eV of the Fermi level it is lowest (0.084) at +1.20 eV."]}, "run_times": {"this_property": ["Our DFT code, r²SCAN single point with density of states (4 atoms, 500 k-points, 3,249-point k-mesh for the density of states): 24 s on 4 vCPUs (AMD EPYC)."]}}